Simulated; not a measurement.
{"material": "amorphous In₁₀Sb₈Te₈₂", "family": "selector and phase-change alloys", "design": {"base": "Te", "second": "In", "second_percent": 10, "third": "Sb", "third_percent": 8, "fourth": null, "fourth_percent": 0}, "nominal_atomic_percent": {"In": 10.0, "Sb": 8.0, "Te": 82.0}, "method": "One cell of this glass, which learned potentials quenched from the melt and DFT then relaxed. One cell's values scatter about the glass's. The melts were cooled under a load, which was chosen to bring six trial glasses near their measured densities. So fast a quench leaves more disorder than a real glass has, and the composition may really crystallise or unmix. VASP then calculated the cells in r²SCAN+rVV10 at one k-point, without spin. A cell counts as relaxed if no force is over 0.15 eV/Å. A learned potential proposes how the ions follow a strain or a field, and directions in which it slides are pinned. That can leave one cell's modulus a fifth too high. The moduli are Voigt's averages, an upper bound. Neighbours are counted within 0.4 Å of the sum of their covalent radii but not across four-membered rings, and their means are over the atoms. The mean bond length averages each kind of bond's median. The formation energy is from the elements' crystals and molecules, whose runs had their own cutoff and k-meshes, with no correction. The electrons' responses are plain r²SCAN's. The spectrum is of independent electrons on a finer mesh, with the empty bands raised by HSE06's shift. Tauc's line is fitted where α is 100,000 to 400,000 per cm. The index is at 1550 nm, from that spectrum alone. The index leaves out the defects' absorption, below the Tauc gap or under 0.25 eV in r²SCAN. A nearly gapless cell's index can be a fifth from the others'.", "check_against_measurements": {"summary": "Against measurements on chalcogenide films and glasses, this method's mean error, and its root-mean-square error in a change, were: density 3% low and 4% (32 cases, and 1 with no value); Young's modulus 14% low and 20% (32 cases); index 7% high and 11% (18 cases); dielectric constant κ 4% high and 24% (8 cases, and 2 with no value); Tauc gap 22% low and 29% (27 cases). Over amorphous materials of all sorts, they were 1% high and 2% for 50 bond lengths, and 1% high and 13% for 53 coordination numbers. Between like materials the Tauc gap did no better than predicting no change. There were too few cases to judge dielectric constant κ. No formation energy or thermal conductivity was compared.", "properties": {"density": {"bar": "met", "least_change_taken_as_resolved": "10%"}, "Young's modulus": {"bar": "missed, with an error in a change of 20%, against a bar of 13% and 44% for predicting no change", "least_change_taken_as_resolved": "22%"}, "refractive index": {"bar": "missed, with an error in a change of 11%, against a bar of 3.5% and 22% for predicting no change", "least_change_taken_as_resolved": "13%"}, "mean bond length": {"bar": "missed, with an error in a change of 2.7% among films, against a bar of 2% and 22% for predicting no change", "least_change_taken_as_resolved": "4%"}, "mean coordination number": {"bar": "missed, with an error in a change of 13% (15% among films), against a bar of 10% and 69% for predicting no change", "least_change_taken_as_resolved": "17%"}}, "failed": {"Tauc gap, between like materials": "an error in a change of 29%, against a bar of 9% and 24% for predicting no change"}}, "atoms_in_the_cell": {"In": 10, "Sb": 8, "Te": 82}, "density_g_per_cm3": 5.739, "youngs_modulus_gpa": 20.123, "mean_coordination": 2.62, "mean_bond_length_angstrom": 2.87, "formation_energy_ev_per_atom": -0.01, "bulk_modulus_gpa": 15.83, "shear_modulus_gpa": 7.811, "failures": [], "structure_from_the_learned_potential": {"cubic_cell_side_angstrom": 15.093, "positions_angstrom": {"In": [[10.285, 13.81, 2.01], [4.5, 10.887, 11.508], [13.892, 5.895, 2.861], [10.302, 1.252, 14.53], [7.646, 4.723, 5.237], [2.506, 3.996, 3.021], [3.398, 7.678, 9.725], [6.897, 13.249, 5.134], [7.158, 0.969, 2.07], [6.622, 15.022, 9.013]], "Sb": [[4.207, 3.569, 10.479], [10.713, 8.129, 5.24], [0.451, 8.846, 4.553], [6.625, 8.614, 6.19], [4.73, 12.301, 0.765], [11.342, 12.704, 12.873], [10.957, 7.175, 13.576], [4.616, 2.114, 6.38]], "Te": [[1.117, 1.951, 6.031], [8.227, 14.496, 15.075], [7.64, 3.704, 1.595], [2.56, 5.783, 0.695], [11.266, 4.721, 2.592], [1.985, 9.674, 11.312], [12.028, 1.009, 1.667], [8.774, 14.907, 10.854], [11.943, 12.124, 3.737], [8.065, 7.336, 4.033], [4.43, 5.029, 7.934], [14.144, 12.422, 12.467], [2.64, 8.38, 1.904], [12.606, 6.764, 10.638], [1.989, 0.53, 14.15], [1.943, 13.091, 8.547], [6.493, 10.888, 3.634], [13.392, 2.5, 5.933], [9.876, 9.655, 7.453], [3.694, 11.174, 3.121], [0.983, 5.724, 4.74], [0.703, 11.754, 4.933], [13.224, 8.758, 14.04], [13.445, 14.463, 14.692], [12.697, 14.874, 5.468], [0.823, 0.252, 3.838], [4.658, 11.093, 7.54], [11.833, 4.732, 14.671], [6.416, 7.816, 14.679], [7.585, 7.998, 11.782], [8.786, 15.073, 4.181], [6.916, 5.269, 11.521], [2.261, 12.23, 14.448], [0.531, 2.288, 1.929], [10.297, 2.443, 9.146], [12.676, 13.475, 9.58], [11.155, 11.481, 0.339], [13.401, 5.673, 6.273], [4.468, 9.78, 14.211], [2.267, 14.441, 11.657], [13.148, 2.904, 9.277], [9.763, 4.425, 11.069], [8.103, 12.386, 11.929], [13.238, 9.428, 11.338], [4.355, 14.562, 5.007], [10.622, 5.692, 7.125], [5.256, 7.432, 2.245], [4.951, 3.33, 14.8], [6.036, 9.326, 9.701], [13.746, 11.626, 6.741], [7.254, 12.54, 7.807], [4.439, 0.182, 2.29], [0.519, 10.779, 0.987], [2.567, 3.073, 13.258], [0.822, 6.087, 9.305], [10.046, 7.514, 9.358], [5.269, 3.66, 3.86], [3.893, 0.636, 8.799], [10.322, 10.727, 11.114], [10.293, 3.494, 5.027], [4.179, 7.51, 5.338], [13.42, 8.702, 2.655], [13.522, 3.176, 12.057], [9.617, 10.882, 4.598], [4.948, 13.573, 11.974], [11.942, 0.85, 12.319], [14.945, 5.147, 0.257], [13.6, 8.585, 6.736], [14.494, 13.163, 1.979], [0.448, 10.785, 8.987], [6.582, 2.163, 12.871], [10.932, 14.549, 7.554], [3.992, 6.014, 12.001], [8.75, 9.984, 0.057], [0.125, 6.037, 11.98], [2.574, 8.951, 7.163], [1.667, 3.459, 9.101], [7.334, 2.032, 7.168], [8.935, 3.666, 14.089], [7.072, 6.037, 7.759], [14.889, 15.009, 9.033], [9.924, 7.682, 1.092]]}}, "structure_relaxed_by_dft": {"cubic_cell_side_angstrom": 15.385, "positions_angstrom": {"In": [[10.378, 13.97, 1.973], [4.539, 11.018, 11.693], [14.594, 6.361, 2.396], [10.507, 1.184, 14.813], [7.4, 5.225, 5.261], [2.663, 4.381, 2.969], [3.443, 7.701, 9.824], [6.946, 13.687, 5.369], [7.32, 0.933, 2.05], [6.409, 15.134, 9.377]], "Sb": [[4.373, 3.638, 10.47], [10.763, 8.369, 5.331], [0.552, 9.112, 4.634], [6.636, 9.279, 6.195], [4.91, 12.621, 0.873], [11.566, 12.856, 13.371], [11.273, 7.105, 14.058], [4.656, 2.061, 6.551]], "Te": [[0.727, 2.153, 6.117], [8.349, 14.766, 15.315], [7.729, 3.689, 1.612], [2.962, 6.133, 0.671], [12.068, 5.182, 2.62], [2.073, 9.679, 11.599], [12.13, 0.88, 1.737], [8.808, 15.175, 11.009], [12.171, 12.486, 3.875], [8.158, 7.748, 4.119], [4.554, 5.288, 8.038], [14.33, 12.595, 12.883], [2.813, 8.763, 1.902], [12.909, 7.019, 10.641], [2.326, 0.39, 14.355], [1.858, 13.18, 8.809], [6.722, 11.242, 3.842], [13.444, 2.737, 6.331], [10.242, 9.697, 7.762], [3.882, 11.416, 3.222], [0.94, 5.914, 4.696], [0.632, 11.982, 5.182], [13.482, 8.8, 14.373], [13.719, 14.681, 15.012], [12.694, 14.83, 5.554], [0.759, 0.593, 3.826], [4.688, 11.27, 7.71], [12.209, 4.64, 15.221], [6.504, 7.976, 14.688], [7.758, 8.127, 11.921], [8.904, 15.316, 4.188], [7.131, 5.341, 11.721], [2.469, 12.512, 14.87], [0.72, 2.589, 1.856], [10.561, 2.713, 9.594], [12.945, 13.543, 9.808], [11.214, 11.549, 0.529], [13.391, 5.585, 5.821], [4.64, 10.124, 14.477], [2.351, 14.604, 11.831], [13.378, 3.077, 9.672], [10.022, 4.65, 11.478], [8.289, 12.652, 12.081], [13.462, 9.564, 11.668], [4.365, 14.895, 5.03], [10.737, 5.595, 6.921], [5.407, 7.695, 2.137], [5.102, 3.378, 15.057], [6.131, 9.457, 9.934], [14.024, 11.467, 7.031], [7.254, 12.763, 7.983], [4.558, 0.186, 2.311], [0.54, 10.985, 1.095], [2.831, 2.966, 13.406], [0.854, 6.023, 9.399], [10.272, 7.543, 9.541], [5.345, 3.742, 3.896], [3.617, 0.473, 8.746], [10.578, 11.009, 11.43], [9.725, 3.674, 5.105], [4.318, 7.926, 5.394], [13.897, 9.141, 2.59], [13.802, 3.246, 12.451], [9.863, 11.35, 4.98], [5.057, 13.751, 11.91], [12.217, 0.824, 12.639], [0.301, 5.372, 15.378], [13.956, 8.59, 6.724], [14.866, 13.423, 2.041], [0.461, 10.746, 9.351], [6.871, 2.306, 13.162], [11.169, 14.605, 7.78], [4.136, 5.963, 12.092], [8.803, 9.906, 15.377], [0.094, 6.064, 12.079], [2.607, 9.104, 7.348], [1.753, 3.392, 9.345], [7.235, 1.861, 7.538], [9.138, 3.646, 14.472], [7.173, 6.226, 7.917], [15.161, 15.107, 9.411], [10.104, 7.721, 1.162]]}}, "run_times": ["melt and quench on a learned NEP in LAMMPS, and an anneal on PET-MAD-S 1.6, 6 runs (100 atoms): 915 to 988 s each on 4 vCPUs (AMD EPYC).", "r²SCAN+rVV10 relaxation in VASP, 6 runs (100 atoms): 1,533 to 2,812 s each on 16 vCPUs (AMD EPYC, Intel Xeon).", "a step, with no result, 4 runs: 91 to 7,314 s each on 16 vCPUs (AMD EPYC, Intel Xeon).", "r²SCAN+rVV10 elastic constants in VASP, 6 runs (100 atoms): 875 to 1,810 s each on 16 vCPUs (AMD EPYC, Intel Xeon).", "HSE06 levels in VASP, 4 runs (100 atoms): 182 to 205 s each on 16 vCPUs (AMD EPYC, Intel Xeon).", "r²SCAN optical spectrum in VASP, 4 runs (100 atoms): 411 to 1,007 s each on 16 vCPUs (AMD EPYC, Intel Xeon)."]}